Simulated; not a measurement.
{"formula": "CuCoS2", "space_group": "P2_1/m", "property": "relaxed structure and formation energy", "method": {"name": "r²SCAN", "program": "dft", "known_error": "On compounds other than oxides and halides in our tests, it missed measured formation enthalpies by 0.06 eV per atom and volumes by 1.6% on average. Its competing phases and elements may have used any of our builds. Put on one zero, their energies agreed within 0.13 meV per atom in nine of ten, but about one magnetic run in fifty ended in another state."}, "notes": ["A learned potential took the relaxation's first steps, and DFT finished it. No distortion of lower symmetry was looked for, except any that an order of spins or orbitals brings, so the crystal may be unstable against one.", "The hull is built from a list of measured and predicted phases of these elements, in the same method. Most of those were relaxed by a learned potential and then loosely by DFT, which in a few left the potential's cell as it was.", "In our tests the cohesive energies of 22 transition metals missed by 0.4 eV per atom on average, and a compound carries its elements' errors in proportion.", "A label such as S1 counts that element's sites, in the structure's order.", "Our list of phases has no other structure of this formula, so none was compared.", "r²SCAN puts Cu's and Ag's filled d levels too high, so such a compound's gap is typically 0.6 to 1.1 eV too narrow, and can close."], "caution": "Some of these results are doubtful; see the notes after them.", "values": {"formation_energy_eV_per_atom": -0.393, "energy_above_hull_meV_per_atom": 58, "cohesive_energy_eV_per_atom": 4.03, "band_gap_eV": 0.54, "gap_is_direct": false, "least_direct_gap_eV": 1.03, "density_g_per_cm3": 4.84, "volume_Å3_per_atom": 16.02, "magnetic_order": "none", "dimensions_of_bonding": 3, "is_polar": false, "nearest_neighbours_Å": {"Cu–S": 2.15, "Co–S": 2.24}, "neighbours": {"Cu": "2 S at 2.15 Å (166° apart) and 2 Cu at 2.86 Å", "Co": "6 S at 2.24 to 2.27 Å [CoS₆ octahedron, angles 83 to 98°]", "S1": "1 Cu at 2.15 Å and 3 Co (1 at 2.24 and 2 at 2.25 Å)", "S2": "1 Cu at 2.15 Å and 3 Co (2 at 2.26 and 1 at 2.27 Å)"}, "shortest_distances_of_other_pairs_Å": {"Co–Co": 3.34, "Cu–Co": 3.71}, "lowest_mixture_of_other_formulas": [{"formula": "CuCo2S4", "space_group": "Fd-3m", "share_of_atoms": 0.875, "formation_energy_eV_per_atom": -0.516, "structure_is_from": "the Materials Project"}, {"formula": "Cu", "share_of_atoms": 0.125}], "energy_above_that_mixture_meV_per_atom": 58}, "structure": {"cell": {"a": 5.817, "b": 3.355, "c": 6.847, "beta": 106.46}, "sites": [["Cu", "2e", 0.1996, 0.25, 0.0021], ["Co", "2e", 0.7503, 0.25, 0.4941], ["S", "2e", 0.1367, 0.25, 0.6774], ["S", "2e", 0.3528, 0.25, 0.3268]], "relaxed_in": "r²SCAN", "before_relaxation": {"source": "a calculated one from the Alexandria database", "space_group": "P2_1/m", "cell": {"a": 5.866, "b": 3.373, "c": 6.86, "beta": 106.82}, "sites": [["Cu", "2e", 0.1893, 0.25, 0.0025], ["Co", "2e", 0.7499, 0.25, 0.4919], ["S", "2e", 0.135, 0.25, 0.6756], ["S", "2e", 0.3518, 0.25, 0.3302]]}}, "notes_on_the_results": {"notes": ["With a gap as narrow as this crystal's, r²SCAN can put the wrong valley lowest, as it does in Ge.", "Through its 6 S, Co shares edges with 6 Co. That count leaves out Cu.", "The formation energy is relative to fcc Cu, ferromagnetic fcc Co (lower in r²SCAN than its usual form) and orthorhombic S₈.", "No lower state came from starting with parallel or opposed spins.", "The band gap is indirect, from the zone-boundary point k = (0, 0, 0.5) to a point near k = (0.29, 0.31, −0.4). The least direct gap lies at a point near k = (0.21, 0.21, 0.29). Here k is in the reciprocal axes of the conventional cell."]}, "run_times": {"relaxation_and_ground_state": ["The learned potential PET-OMat, first guess at the structure, which DFT may not use (8 atoms): 12 s on 4 vCPUs (AMD EPYC).", "r²SCAN single point, 10 runs (8 atoms): from 6 s (96 k-points, light settings) to 25 s (210 k-points, spin-polarised, light settings) on 4 vCPUs (AMD EPYC), summing to 2.6 min.", "r²SCAN single point, 3 runs (16 atoms, spin-polarised, light settings): from 16 s (120 k-points) to 18 s (105 k-points) on 16 vCPUs (AMD EPYC), summing to 51 s.", "r²SCAN relaxation (8 atoms, 150 k-points, 5 steps): 8 s on 16 vCPUs (AMD EPYC).", "r²SCAN single point with band energies (8 atoms, 168 k-points, bands at 267 k-points): 6 s on 16 vCPUs (AMD EPYC).", "r²SCAN single point with band energies, 2 runs (8 atoms, 168 k-points): 11 s (bands at 64 k-points) and 12 s (bands at 40 k-points) on 4 vCPUs (AMD EPYC).", "Together these used 30 vCPU-minutes."]}}